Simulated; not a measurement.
{"formula": "LaGa", "space_group": "Cmcm", "property": "phonon-limited electrical resistivity", "method": {"name": "An attempt at harmonic phonons and their coupling to each spin's electrons by linear response in PBEsol, without spin–orbit coupling", "program": "dft", "known_error": "It leaves out magnons and disorder of the spins, and in our tests it gave 0.24 to 0.79 times the measured resistivities of seven magnets that are ordered at 300 K, and Fe's current a polarisation of 21%, against 77% measured in a film (arXiv:2412.20531)."}, "notes": ["It's in PBEsol since we don't run r²SCAN's linear response on magnets."], "caution": "The crystal's structure or ground state is in some doubt; see the notes after the results.", "values": {"resistivity_300K_microohm_cm": null}, "structure": {"cell": {"a": 4.599, "b": 11.481, "c": 4.249}, "sites": [["La", "4c", 0, 0.1389, 0.25], ["Ga", "4c", 0, 0.4328, 0.25]], "relaxed_in": "r²SCAN", "starting_structure": "a calculated one from the Materials Project"}, "ground_state": {"method": "r²SCAN", "program": "dft", "energy_above_hull_meV_per_atom": 0, "magnetic_order": "ferromagnetic", "kind_of_order_is_decided_in_this_method": false}, "notes_on_the_results": {"notes": ["No value is given. PBEsol loses its moments, so the response would be of another state than the ground state's. Either state may be the real one.", "The remaining notes are on the crystal's structure and ground state.", "Learned potentials relaxed some other structures of this formula and put them higher, and DFT didn't calculate them, so one may still be lower.", "DFT often gives a metal weak moments that the real one lacks, so this one's may not be real."]}, "run_times": {"this_property": ["PBEsol single point (4 atoms, 72 k-points, spin-polarised): 5 s on 4 vCPUs (AMD EPYC).", "PBEsol relaxation (4 atoms, 320 k-points, 6 steps): 8 s on 4 vCPUs (AMD EPYC).", "PBEsol relaxation, 2 runs (4 atoms, 2,048 k-points): 15 s (5 steps) and 16 s (spin-polarised, 2 steps) on 16 vCPUs (AMD EPYC).", "Together these used 9.1 vCPU-minutes."]}}